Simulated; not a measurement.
{"formula": "Dy4Ni2InGe4", "space_group": "C2/m", "property": "plasma frequency and Fermi velocity", "method": {"name": "r²SCAN", "program": "Our DFT code and BoltzTraP2 26.3.1", "known_error": "In our tests on 28 metals, its plasma frequencies missed the measured ones by 13% in the median and were mostly too high, most of all in the magnets Fe and FeSn, at 1.7 and 2.6 times the measured."}, "notes": ["BoltzTraP2 interpolated the bands from 2119 irreducible k-points. The sums over the Fermi surface are at 300 K, without spin–orbit coupling. The plasma frequency is Drude's, unscreened. All electrons are taken to have one mean free path λ, which isn't calculated. Correlations that make electrons heavier are left out.", "The remaining notes are on the crystal's structure and ground state.", "Dy is calculated as trivalent, with its 4f electrons held in the core, so their moment and levels are left out. Its PAW file is pslibrary's, regenerated with an added f projector that was set by agreement with VASP."], "structure": {"cell": {"a": 15.429, "b": 4.217, "c": 7.008, "beta": 108.72}, "sites": [["Dy", "4i", 0.3445, 0, 0.0616], ["Dy", "4i", 0.4069, 0, 0.6077], ["Ni", "4i", 0.2155, 0, 0.6495], ["In", "2a", 0, 0, 0], ["Ge", "4i", 0.0645, 0, 0.6624], ["Ge", "4i", 0.2057, 0, 0.2773]], "relaxed_in": "r²SCAN", "starting_structure": "a measured one from the Crystallography Open Database"}, "values": {"plasma_frequency_eV": 2.53, "rms_fermi_velocity_1e5_m_per_s": 4.09, "resistivity_times_mean_free_path_1e-16_ohm_m2": 33.2, "lowest_plasma_frequency_eV": 2.16, "highest_plasma_frequency_eV": 2.92, "resistivity_times_mean_free_path_along_best_axis_1e-16_ohm_m2": 26.0, "resistivity_times_mean_free_path_along_worst_axis_1e-16_ohm_m2": 42.4}, "ground_state": {"method": "r²SCAN", "program": "our DFT code", "energy_above_hull_meV_per_atom": 0, "magnetic_order_without_4f_moments": "none"}, "notes_on_the_results": {"notes": ["The plasma frequency is 2.92 eV along b, 2.43 at 19° from the normal to the bc plane and 2.16 at 19° from c, with a root mean square of 2.53. On their own k-mesh, these sums have 0.29 states per eV and atom at the Fermi level.", "The resistivity times λ is 26.0 × 10⁻¹⁶ Ω m² along b, 35.4 at 12° from the normal to the bc plane and 42.4 at 12° from c, with a harmonic mean of 33.2."]}, "run_times": {"this_property": ["Our DFT code, r²SCAN single point with band energies, 8 runs (11 atoms, 225 k-points): from 17 s (bands at 112 k-points) to 42 s (bands at 1,060 k-points) on 16 vCPUs (AMD EPYC), summing to 3.9 min.", "BoltzTraP2, band interpolation and Boltzmann transport, 4 runs (11 atoms, 5 bands): from 2 s (282 irreducible k-points) to 22 s (2,119 irreducible k-points) on 4 vCPUs (AMD EPYC), summing to 32 s.", "Together these used 65 vCPU-minutes."]}}